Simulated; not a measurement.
{"formula": "Fe3O4", "space_group": "Fd-3m", "property": "the optical frequencies, with the atoms that move in each", "method": {"name": "lattice dynamics at Γ, starting from the crystal as relaxed in r²SCAN", "program": "our DFT code", "run_in": "r²SCAN", "as_run": ["Our DFT code calculated the vibrations at Γ from displacements in r²SCAN, for the relaxed crystal, in its magnetic order."], "in_general": "The harmonic frequencies at the zone centre of the primitive cell are calculated in the ground state's own method and magnetic order, for a metal or an insulator. They leave out the longitudinal shift, anharmonicity and the rest of the zone, so they can't show that a crystal is stable. Against 15 or more crystals' measurements, r²SCAN's and HSE06's highest frequency was typically 2 or 3% off, more if soft. Our DFT code gives the force constants, or VASP the forces on displaced atoms, from which our own scripts take them. The scripts impose the crystal's symmetry and the acoustic sum rule, and find the modes.", "caveats": ["An imaginary frequency means that in r²SCAN the crystal would distort along that vibration.", "The ground state's runs didn't search the filling of the open d or f shell, so a state of lower energy, perhaps with a gap, may have been missed."]}, "notes": ["Our DFT code calculated the vibrations at Γ from displacements in r²SCAN, for the relaxed crystal, in its magnetic order."], "caution": "Some of these results are doubtful; see the notes after them.", "structure": {"origin_choice": 2, "cell": {"a": 8.354}, "sites": [["Fe", "8a", 0.125, 0.125, 0.125], ["Fe", "16d", 0.5, 0.5, 0.5], ["O", "32e", 0.2547, 0.2547, 0.2547]], "relaxed_in": "r²SCAN", "starting_structure": "a measured one from the Crystallography Open Database"}, "values": {"lowest_optical_vibration_at_Γ_in_cm⁻¹": -116, "highest_vibration_at_Γ_without_the_longitudinal_shift_in_cm⁻¹": 661}, "notes_on_the_results": {"notes": ["Optical vibrations at Γ in cm⁻¹, each with the element that has the largest share of its kinetic energy: 116i (×2, 100% O), 147 (×3, 90% Fe), 173 (×3, 87% Fe), 197 (×3, 70% Fe), 200 (×2, 99% Fe), 289 (×3, 100% O), 297 (97% Fe), 345 (×3, 76% Fe), 348 (×3, 50% O), 372 (×3, 90% O), 425 (×3, 76% O), 454 (×2, 99% O), 473 (×3, 93% O), 570 (×3, 86% O), 658 (100% O), 661 (97% O).", "An imaginary frequency means that in r²SCAN the crystal would distort along that vibration. Moving the atoms along the vibration at 116i cm⁻¹ would lower the space group to I4_1/amd, or further, depending on how its components are combined.", "With an imaginary vibration, no element's frequency in step with its copies is given, nor the root mean square of all."]}, "run_times": {"this_calculation": ["Our DFT code, r²SCAN finite-difference Γ-point phonons with their ground state (14 atoms, 9×9×9 k-mesh, spin-polarised): 9.0 min on 16 vCPUs (Intel Xeon)."]}}